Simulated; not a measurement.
{"formula": "Ca2Ga7Ge", "space_group": "P-4m2", "property": "Bader charges", "method": {"name": "r²SCAN, with Bader's analysis of the density", "program": "our DFT code", "known_error": "In our tests on over 100 crystals, our DFT code's and VASP's mean charges of an element differed by 0.01 e in the median, and by about 0.3 e at most, in perchlorates, where our DFT code's match a calculation with all the electrons."}, "notes": ["Sites are numbered by element in the order of the structure's list, and are given only where an element's atoms differ by 0.05 e or more.", "A Bader charge is not an oxidation state: in a salt it's usually smaller, and in an alloy it also counts how the atoms share the space.", "Our own script averages the atoms' charges, and gives any maximum of the density on a bond between two like atoms of a non-metal or metalloid to those atoms.", "Electrons between the atoms, as in an electride, count as an atom's unless the density has a maximum there."], "structure": {"cell": {"a": 4.404, "c": 10.407}, "sites": [["Ca", "2g", 0, 0.5, 0.2486], ["Ga", "1a", 0, 0, 0], ["Ga", "1b", 0.5, 0.5, 0], ["Ga", "1c", 0.5, 0.5, 0.5], ["Ga", "2g", 0, 0.5, 0.6321], ["Ga", "2g", 0, 0.5, 0.867], ["Ge", "1d", 0, 0, 0.5]], "relaxed_in": "r²SCAN", "starting_structure": "a calculated one from the Alexandria database"}, "values": {"mean_charges_e": {"Ca": 1.42, "Ga": -0.33, "Ge": -0.55}, "charges_of_unlike_sites_e": {"Ga1": -0.26, "Ga2": -0.27, "Ga3": -0.25, "Ga4": -0.3, "Ga5": -0.46}, "mean_basin_volumes_Å3": {"Ca": 15.1, "Ga": 21.2, "Ge": 23.4}}, "ground_state": {"method": "r²SCAN", "program": "our DFT code", "energy_above_hull_meV_per_atom": 47, "magnetic_order": "none"}, "run_times": {"this_property": ["Our DFT code, r²SCAN single point with Bader charges (10 atoms, 432 k-points): 40 s on 4 vCPUs (AMD EPYC)."]}}